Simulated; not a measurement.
{"formula": "C32H36Br2N4", "space_group": "P-1", "property": "orbital make-up of the electronic states", "method": {"name": "r²SCAN+rVV10, with Löwdin's projections of the states", "program": "our DFT code", "known_error": "In our tests on 61 crystals, our DFT code and VASP agreed within 0.05 eV on a centre and 1 point on a share nine times in ten, but another choice of orbitals often changes a share by 10 to 60% of itself, and typically moves a centre by 0.1 eV, or by 0.3 for an early metal's d and 0.7 for a metal's p."}, "notes": ["Our DFT code projects the states on free atoms' orbitals, made orthogonal by Löwdin's method, and our own script averages over energy, so counts and shares are approximate.", "A shell's centre is the mean energy of the middle 80% of its filled states, over all its element's atoms, and its marks are the means around their 10% and 90% points. Its count includes its share of the bonds, so a formally empty shell has one too.", "Energies are from the valence-band top, and states are counted down to −12 eV. A shell may have gaps between its marks, so its centre is a mean and needn't be a level. Weight in a distant band can pull a mark far out, and the centre too.", "The shares of the highest filled and the lowest empty state are means over any states that are degenerate with them. Those within 0.3 eV can differ, since a flatter band nearby can outweigh that state.", "The rest of the states lies in shells that aren't named, such as most elements' outer s, or in no orbital, as between the atoms.", "These states are calculated without spin–orbit coupling, which would split Br 4p."], "caution": "Some of these results are doubtful; see the notes after them.", "values": {"filled_shells": {"C 2p": {"electrons_per_atom": 2.8, "centre_eV": -5.16, "lower_mark_eV": -9.0, "upper_mark_eV": -1.9}, "H 1s": {"electrons_per_atom": 0.7, "centre_eV": -5.52, "lower_mark_eV": -10.1, "upper_mark_eV": -3.2}, "N 2p": {"electrons_per_atom": 3.6, "centre_eV": -4.9, "lower_mark_eV": -9.8, "upper_mark_eV": -1.1}, "Br 4p": {"electrons_per_atom": 5.0, "centre_eV": -3.16, "lower_mark_eV": -6.5, "upper_mark_eV": -1.3}}, "shares_within_0.3_eV_of_the_valence_band_top_percent": {"C 2p": 80, "N 2p": 16, "Br 4p": 2, "H 1s": 1, "the rest": 1}, "shares_within_0.3_eV_of_the_conduction_band_bottom_percent": {"C 2p": 95, "H 1s": 2, "Br 4p": 1, "the rest": 2}, "shares_of_the_highest_filled_state_percent": {"C 2p": 81, "N 2p": 14, "Br 4p": 3, "H 1s": 1, "the rest": 1}, "shares_of_the_lowest_empty_state_percent": {"C 2p": 96, "H 1s": 2, "Br 4p": 1, "the rest": 2}}, "structure": {"cell": {"a": 5.19, "b": 10.454, "c": 12.898, "alpha": 72.72, "beta": 83.3, "gamma": 81.1}, "sites": [["C", "2i", 0.0302, 0.0906, 0.2368], ["C", "2i", 0.0539, 0.2982, 0.6306], ["C", "2i", 0.0688, 0.2393, 0.5422], ["C", "2i", 0.0656, 0.1232, 0.3357], ["C", "2i", 0.099, 0.705, 0.9192], ["C", "2i", 0.1037, 0.778, 0.628], ["C", "2i", 0.1032, 0.7273, 0.5402], ["C", "2i", 0.1191, 0.5513, 0.2492], ["C", "2i", 0.1528, 0.5942, 0.3492], ["C", "2i", 0.1591, 0.2823, 0.013], ["C", "2i", 0.1692, 0.8411, 0.8428], ["C", "2i", 0.2278, 0.9892, 0.2316], ["C", "2i", 0.2584, 0.2322, 0.6931], ["C", "2i", 0.3431, 0.4478, 0.2281], ["C", "2i", 0.3795, 0.9616, 0.3245], ["C", "2i", 0.3996, 0.1335, 0.6447], ["H", "2i", 0.0667, 0.4903, 0.7401], ["H", "2i", 0.0915, 0.6361, 0.8703], ["H", "2i", 0.1064, 0.6404, 0.1785], ["H", "2i", 0.1533, 0.2167, 0.9615], ["H", "2i", 0.1606, 0.5054, 0.421], ["H", "2i", 0.1909, 0.9084, 0.8912], ["H", "2i", 0.2037, 0.3808, 0.9605], ["H", "2i", 0.2627, 0.6489, 0.5333], ["H", "2i", 0.2582, 0.6597, 0.9728], ["H", "2i", 0.2638, 0.7325, 0.6792], ["H", "2i", 0.303, 0.2486, 0.7673], ["H", "2i", 0.3206, 0.238, 0.0651], ["H", "2i", 0.3232, 0.4201, 0.1544], ["H", "2i", 0.3442, 0.6305, 0.34], ["H", "2i", 0.3596, 0.8246, 0.7991], ["H", "2i", 0.3267, 0.0844, 0.499], ["H", "2i", 0.3507, 0.3555, 0.2961], ["H", "2i", 0.47, 0.5121, 0.7819], ["N", "2i", 0.2803, 0.1423, 0.554], ["N", "2i", 0.2772, 0.0453, 0.3852], ["Br", "2i", 0.29, 0.9066, 0.1186]], "relaxed_in": "r²SCAN+rVV10", "starting_structure": "a measured one from the Crystallography Open Database"}, "ground_state": {"method": "r²SCAN+rVV10", "program": "our DFT code", "energy_above_hull_meV_per_atom": 172, "magnetic_order": "none"}, "notes_on_the_results": {"notes": ["What a shell has below the lowest energy that is counted, as in the 2s bands of N, O and F, is left out, so its count can be short. That limit may run through a band here, so the marks and centres of H 1s may depend on it.", "The remaining notes are on the crystal's structure and ground state.", "In our tests on crystals of molecules, so narrow a gap in r²SCAN+rVV10 was typically 25 to 40% narrower than HSE06's, which may itself be too narrow."]}, "run_times": {"this_property": ["Our DFT code, r²SCAN+rVV10 single point with density of states (74 atoms, 45 k-points, 330-point k-mesh for the density of states): 2.2 min on 16 vCPUs (AMD EPYC)."]}}